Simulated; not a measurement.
{"material": "amorphous Hf₇₀La₃₀ oxynitride with 50% N", "nominal_atomic_percent": {"Hf": 28.23, "La": 12.1, "N": 29.84, "O": 29.84}, "how_its_cells_were_made": "The learned potential PET-MAD-S 1.6 cooled 6 melts of about 101 atoms (starting temperature 4400 to 4500 K) at 97 to 99 K/ps, with its pressure corrected to DFT's, to 45% of their starting temperature, and then to 300 K in a few ps. VASP, in r²SCAN+rVV10 without spin, then relaxed each glass's atoms and volume at 0 K. Springs kept the hot anions from pairing. So fast a quench leaves more disorder than a real glass has, and the composition may really crystallise or unmix.", "cell": "Number 6 of 6. One cell's values scatter about the glass's.", "atoms_in_the_cell": {"Hf": 28, "La": 12, "N": 30, "O": 29}, "structure": {"method": "A learned potential's quench, last relaxed in r²SCAN+rVV10 by our DFT code.", "cubic_cell_side_angstrom": 11.252, "positions_angstrom": {"Hf": [[4.42, 8.14, 6.61], [2.43, 2.63, 4.94], [0.11, 1.53, 6.98], [7.2, 8.37, 10.11], [4.68, 6.28, 0.95], [8.86, 9.47, 4.09], [7.18, 4.69, 0.96], [7.65, 6.11, 4.82], [0.48, 9.76, 6.08], [6.23, 10.4, 7.86], [6.07, 2.7, 2.89], [8.93, 3.01, 4.26], [10.04, 3.69, 1.43], [8.51, 0.53, 6.1], [1.11, 8.46, 8.8], [9.91, 11.09, 9.42], [2.19, 5.75, 9.83], [0.71, 2.42, 9.87], [5.82, 10.55, 4.17], [2.88, 0.3, 10.12], [4.59, 3.26, 11.09], [4.13, 8.76, 9.79], [3.21, 3.14, 8.0], [3.49, 1.0, 2.44], [6.67, 8.32, 1.98], [0.19, 0.54, 3.3], [0.63, 9.94, 0.61], [3.12, 11.22, 6.9]], "La": [[8.28, 0.73, 1.69], [11.0, 6.65, 3.82], [9.63, 4.39, 7.4], [8.95, 8.29, 7.44], [4.44, 5.49, 4.24], [10.06, 6.98, 0.22], [2.76, 8.78, 3.21], [5.93, 5.59, 8.26], [1.84, 5.71, 6.52], [1.98, 4.25, 1.95], [5.95, 2.71, 6.25], [7.43, 2.23, 9.56]], "N": [[10.33, 10.89, 7.35], [7.08, 0.98, 7.48], [1.6, 4.14, 8.88], [7.99, 9.96, 9.12], [9.71, 2.32, 6.06], [3.27, 5.02, 0.07], [2.14, 9.55, 7.33], [4.48, 10.76, 9.03], [4.87, 10.09, 6.2], [2.06, 1.31, 8.48], [7.47, 10.09, 2.86], [7.36, 1.53, 4.51], [10.23, 2.12, 2.93], [7.7, 9.85, 5.72], [10.33, 2.19, 8.8], [2.34, 9.54, 10.54], [5.33, 8.24, 0.21], [3.94, 4.68, 6.73], [6.48, 6.33, 2.21], [0.01, 7.86, 7.1], [1.44, 0.53, 5.57], [4.19, 2.69, 3.79], [8.81, 7.48, 3.82], [3.04, 7.23, 8.62], [6.46, 2.67, 0.51], [5.75, 8.25, 8.4], [3.38, 1.65, 0.39], [8.08, 3.58, 2.42], [11.01, 5.31, 1.99], [4.9, 3.1, 9.09]], "O": [[8.86, 0.87, 10.79], [5.22, 8.8, 3.38], [8.95, 4.7, 11.25], [0.44, 3.12, 0.45], [10.41, 10.76, 1.88], [9.43, 4.93, 4.93], [10.79, 9.31, 10.05], [5.94, 5.39, 10.67], [0.53, 6.78, 9.96], [7.51, 3.9, 7.9], [10.16, 10.93, 4.67], [2.02, 4.65, 4.32], [8.42, 7.02, 9.43], [3.3, 6.6, 2.4], [3.08, 7.35, 5.28], [1.19, 3.27, 6.45], [0.55, 0.44, 10.56], [1.83, 10.85, 2.05], [0.47, 8.19, 1.5], [0.62, 8.86, 4.29], [3.77, 1.89, 6.4], [6.65, 4.31, 4.6], [3.76, 10.87, 3.87], [5.79, 6.92, 5.67], [8.19, 8.43, 0.61], [8.1, 6.25, 6.74], [1.75, 1.97, 3.13], [5.59, 0.75, 2.48], [5.03, 4.31, 1.85]]}}, "density": {"method": "The volume that VASP's r²SCAN+rVV10 gave after the learned potential's quench.", "known_error": "It was 4% from the measured density (root mean square) in 45 oxide glasses and dense films.", "g_per_cm3": 8.8}, "thermal_conductivity": {"method": "Calculated by the harmonic theory of Allen and Feldman, in r²SCAN+rVV10 without spin, by our plane-wave PAW DFT code. That relaxed the cell's atoms again at its volume, to 0.003 eV/Å, and found its force constants by perturbation theory, at 500 eV and Γ. They were interpolated to 4×4×4 wavevectors, with the long-ranged forces of the Born charges. A mode's diffusivity sums its couplings to the others by the heat flux, and we gave that sum's delta function a Gaussian's standard deviation of 1 meV, which is four spacings of the lower half of the modes. The modes have Bose–Einstein statistics, and the structure is frozen at every temperature. Anharmonicity, the long free paths of sound waves, any electrons' heat and a film's interfaces are left out.", "known_error": "It usually reads low, and it failed its check on films. For about 55 bulk oxide glasses at room temperature, it gave a median 0.8 of the measured value, and 0.65 to 1.1 for eight in ten. About a quarter of those were measured as diffusivities, which we multiplied by our own heat capacities. For 19 oxide and nitride films the median was 0.8 too, but that range was 0.5 to 1.6, and it predicted the changes between one laboratory's films no better than assuming none. In–Zn and In–Ga–Zn oxides read 0.45 to 0.75, and no oxide of Hf or Zr could be checked. Other temperatures are nearly unchecked, and the cold values can be much lower still, as Si₃N₄'s was at 100 K.", "cautions": ["Some of these results are doubtful; see the notes after them."], "at_300_k_w_per_m_k": 0.746, "along_x_y_and_z_at_300_k_w_per_m_k": [0.764, 0.737, 0.737], "by_temperature_w_per_m_k": {"100 K": 0.41, "150 K": 0.536, "200 K": 0.63, "250 K": 0.698, "300 K": 0.746, "400 K": 0.806, "500 K": 0.838, "600 K": 0.858}, "notes_on_the_results": {"cautions": ["In this cell, some interpolated modes away from Γ are imaginary, and are left out."]}}, "dielectric_response": {"method": "Perturbation theory in r²SCAN+rVV10 by our DFT code, on a shifted 2×2×2 mesh, with the ions' part from the harmonic modes at Γ. One soft mode can dominate that part in a cell.", "known_error": "These weren't themselves checked against measurements. In 356 oxide cells both constants were a median 2% above those of a method in VASP, whose static constant erred by about 25% against measured oxides. That one was 1.6 to 1.8 times too high for five of nine films with much La or Zr, and only 0.4 to 0.6 of the four highest measured constants, those of Nb₂O₅, SrTa₂O₆, LaLuO₃ and a bismuth borate.", "electronic_dielectric_constant": 5.95, "static_dielectric_constant": 27.3, "mean_born_charges_e": {"Hf": 4.55, "La": 4.3, "N": -3.3, "O": -2.77}}, "run_times": ["r²SCAN+rVV10 relaxation, perturbation theory with a field and Allen–Feldman sums in our DFT code (99 atoms): 912 s on 16 vCPUs (AMD EPYC)."]}